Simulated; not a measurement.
{"formula": "Ba2Cu3P4", "space_group": "Ibam", "property": "electric field gradients and quadrupole couplings", "method": {"name": "r²SCAN", "program": "dft", "known_error": "In our tests on 74 crystals, 83 quadrupole couplings of various elements lay typically 10% from the measured ones, and within 25% four times in five, though small ones can be far off."}, "notes": ["The gradients are for atoms at rest. Vzz is the tensor's principal value of largest size. A coupling is the size of eQVzz/h, for the isotope's tabulated quadrupole moment Q (Stone, IAEA, INDC(NDS)-0833, 2021). A site's number counts its element's sites in the structure's order."], "caution": "Some of these results are doubtful; see the notes after them.", "structure": {"cell": {"a": 9.341, "b": 12.358, "c": 6.193}, "sites": [["Ba", "8j", 0.202, 0.3911, 0], ["Cu", "4a", 0, 0, 0.25], ["Cu", "8g", 0, 0.2187, 0.25], ["P", "8j", 0.1324, 0.1215, 0], ["P", "8j", 0.1329, 0.6613, 0]], "relaxed_in": "r²SCAN", "starting_structure": "a calculated one from the Materials Project"}, "values": {"sites": {"Ba": {"Vzz_1e21_V_per_m2": -3.84, "asymmetry": 0.51, "isotope": "137Ba", "quadrupole_coupling_size_MHz": 21.9, "highest_NQR_line_MHz": 11.4}, "Cu1": {"Vzz_1e21_V_per_m2": -1.64, "asymmetry": 0.26, "Vzz_axis": "along b (towards a neighbouring Cu)", "isotope": "63Cu", "quadrupole_coupling_size_MHz": 8.75, "highest_NQR_line_MHz": 4.43}, "Cu2": {"Vzz_1e21_V_per_m2": 0.83, "asymmetry": 0.36, "Vzz_axis": "at 87° to its shortest bond (to P)", "isotope": "63Cu", "quadrupole_coupling_size_MHz": 4.39, "highest_NQR_line_MHz": 2.24}, "P1": {"Vzz_1e21_V_per_m2": 7.1, "asymmetry": 0.3}, "P2": {"Vzz_1e21_V_per_m2": 9.8, "asymmetry": 0.14}}}, "ground_state": {"method": "r²SCAN", "program": "dft", "energy_above_hull_meV_per_atom": 0, "magnetic_order": "none"}, "notes_on_the_results": {"notes": ["By Löwdin's projections, Cu1's d orbitals hold 9.75 electrons, and dxy + dx²−y² − (dxz + dyz)/2 − dz² is 0.00, with z along the axis of Vzz; Cu2's d orbitals hold 9.72 electrons, and dxy + dx²−y² − (dxz + dyz)/2 − dz² is −0.03, with z along the axis of Vzz. These counts move charge from anions to cations, so they compare only between sites with like neighbours, and to about 0.03 electron. A positive imbalance makes Vzz more positive, but uneven p orbitals, which aren't counted, often outweigh it.", "At Ba, P1 and P2, a coarser mesh of k-points may change the gradient by up to a quarter, or by 0.04 × 10²¹ V/m² where it is small."]}, "run_times": {"this_property": ["r²SCAN single point with electric field gradients, 2 runs (18 atoms): 15 s (256 k-points) and 27 s (576 k-points) on 16 vCPUs (AMD EPYC).", "r²SCAN single point (18 atoms, 256 k-points): 20 s on 16 vCPUs (AMD EPYC).", "Together these used 17 vCPU-minutes."]}}